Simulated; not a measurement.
{"formula": "Sc2TiVO6", "space_group": "R3", "property": "infrared spectrum", "method": {"name": "r²SCAN+U (U = 1.4 eV on Ti and 1 eV on V), from the harmonic vibrations at Γ and the Born charges, with those charges from Berry phases, and with the electronic permittivity in HSE06", "program": "dft", "known_error": "In our tests of r²SCAN on 200 measured infrared and Raman lines of 41 crystals, half of the frequencies were within 1.6% and nine in ten within 7%, soft ones worst, but no intensity was compared with a measurement; none of those tests was on a magnet."}, "notes": ["In our tests HSE06's electronic permittivity was 5% below the measured one in MnO, and 7 to 25% below PBEsol+U's in four oxides.", "By symmetry, the optical modes are 9A + 9E, seen in both Raman and infrared spectra.", "Only a few kinds of bond are examined in naming a mode's motion, so it may also stretch others.", "The magnetic order has less symmetry than the atoms, and the modes are averaged over its domains, so any splitting that it causes is left out.", "The lines are at their harmonic, transverse frequencies. Stability away from Γ wasn't calculated. Intensities are areas, averaged over directions and for a mole of the formula as it's written. A relative one has the largest as 100. Brackets give the direction of the field that is absorbed. Only the main shares of the kinetic energy are given.", "The remaining notes are on the crystal's structure and ground state.", "In our tests on oxides, the gap in r²SCAN with a U missed measured ones by 0.5 eV on average, and was about as often too wide as too narrow.", "r²SCAN+U can choose the wrong magnetic order, or give one to a crystal that really has none."], "values": {"infrared_active_lines": 18, "strongest_line_cm-1": 425, "its_intensity_km_per_mol": 3171, "total_intensity_km_per_mol": 12289, "highest_polar_longitudinal_frequency_cm-1": 724, "lines": [{"frequency_cm-1": 200, "symmetry": "A (∥ c)", "relative_intensity": 5, "raman_active": true, "kinetic_energy": "Sc 57%, Ti 26%, V 16%"}, {"frequency_cm-1": 250, "symmetry": "E (⊥ c)", "relative_intensity": 2, "raman_active": true, "kinetic_energy": "Sc 59%, Ti 24%, O 16%"}, {"frequency_cm-1": 264, "symmetry": "A (∥ c)", "relative_intensity": 6, "raman_active": true, "kinetic_energy": "Sc 56%, V 33%"}, {"frequency_cm-1": 267, "symmetry": "E (⊥ c)", "relative_intensity": 14, "raman_active": true, "kinetic_energy": "V 52%, Sc 35%"}, {"frequency_cm-1": 285, "symmetry": "E (⊥ c)", "relative_intensity": 18, "raman_active": true, "kinetic_energy": "O 83%"}, {"frequency_cm-1": 315, "symmetry": "A (∥ c)", "relative_intensity": 46, "raman_active": true, "kinetic_energy": "O 74%"}, {"frequency_cm-1": 333, "symmetry": "E (⊥ c)", "relative_intensity": 54, "raman_active": true, "kinetic_energy": "O 67%, V 19%"}, {"frequency_cm-1": 352, "symmetry": "E (⊥ c)", "relative_intensity": 28, "raman_active": true, "kinetic_energy": "O 42%, Ti 32%, Sc 22%"}, {"frequency_cm-1": 364, "symmetry": "A (∥ c)", "relative_intensity": 0, "raman_active": true, "kinetic_energy": "O 90%"}, {"frequency_cm-1": 406, "symmetry": "A (∥ c)", "relative_intensity": 2, "raman_active": true, "kinetic_energy": "O 31%, Sc 30%, Ti 27%"}, {"frequency_cm-1": 425, "symmetry": "E (⊥ c)", "relative_intensity": 100, "raman_active": true, "kinetic_energy": "O 83%", "motion": "stretches Sc–O"}, {"frequency_cm-1": 439, "symmetry": "A (∥ c)", "relative_intensity": 32, "raman_active": true, "kinetic_energy": "O 73%", "motion": "stretches Sc–O"}, {"frequency_cm-1": 462, "symmetry": "E (⊥ c)", "relative_intensity": 5, "raman_active": true, "kinetic_energy": "O 78%"}, {"frequency_cm-1": 484, "symmetry": "A (∥ c)", "relative_intensity": 21, "raman_active": true, "kinetic_energy": "O 93%", "motion": "stretches Ti–O"}, {"frequency_cm-1": 523, "symmetry": "E (⊥ c)", "relative_intensity": 49, "raman_active": true, "kinetic_energy": "O 94%", "motion": "stretches Ti–O and Sc–O"}, {"frequency_cm-1": 556, "symmetry": "E (⊥ c)", "relative_intensity": 0, "raman_active": true, "kinetic_energy": "O 95%", "motion": "stretches Sc–O"}, {"frequency_cm-1": 606, "symmetry": "A (∥ c)", "relative_intensity": 4, "raman_active": true, "kinetic_energy": "O 99%", "motion": "stretches Sc–O"}, {"frequency_cm-1": 640, "symmetry": "A (∥ c)", "relative_intensity": 0, "raman_active": true, "kinetic_energy": "O 99%"}]}, "structure": {"cell": {"a": 5.223, "c": 14.041}, "sites": [["Sc", "3a", 0, 0, 0], ["Sc", "3a", 0, 0, 0.4963], ["Ti", "3a", 0, 0, 0.2061], ["V", "3a", 0, 0, 0.7032], ["O", "9b", 0.0361, 0.3413, 0.2702], ["O", "9b", 0.0448, 0.6725, 0.7746]], "relaxed_in": "r²SCAN+U (U = 1.4 eV on Ti and 1 eV on V)", "starting_structure": "a calculated one from the Alexandria database"}, "ground_state": {"method": "r²SCAN+U", "program": "dft", "energy_above_hull_meV_per_atom": 31, "magnetic_order": "antiferromagnetic"}, "notes_on_the_results": {"notes": ["The Born charges, as means over directions and each element's atoms, are 4.06 for Sc, 5.76 for Ti, 1.40 for V and −2.55 for O. A line's dipole needn't follow from the mean Born charges, since their principal values run from −4.00 to −1.41 for O."]}, "run_times": {"this_property": ["r²SCAN+U finite-difference Γ-point phonons with their ground state (20 atoms, 96 k-points, spin-polarised): 23 min on 16 vCPUs (AMD EPYC).", "r²SCAN+U single point with Berry-phase polarisation, 61 runs (20 atoms, 245 k-points, spin-polarised): 40 s to 3.5 min each on 16 vCPUs, summing to 97 min.", "HSE06 single point (20 atoms, 36 k-points, spin-polarised): 2.2 min on 16 vCPUs (Intel Xeon).", "HSE06 DFPT permittivity and Born charges with their ground state (20 atoms, 36 k-points, further k-points of its own for the field's response, spin-polarised): 11 min on 32 vCPUs (Intel Xeon).", "Together these used 38 vCPU-hours."]}}